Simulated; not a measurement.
{"series": "Ti (in place of Al) paired with another guest in NiAl", "what_changes": "the other guest", "about": "These values are gathered from the members' own records, and the series may have further members that aren't given here. A pair of members is compared in the methods that have both. The methods disagree on it if two put it in opposite orders, each by more than any stated margin, and it's otherwise too close to tell if one is within that margin. Signs are counted likewise. A percentage is null where the mean size is within the margin. Agreement between methods doesn't show that they're right.", "quantities": [{"quantity": "the greatest binding energy among the forms calculated, positive where the two attract, in eV", "methods_and_checks": ["Plane-wave PAW DFT in VASP 6.6.1, at 0 K and with no zero-point energy, in one periodic supercell of the ideal crystal. The learned potential PET-MAD proposed starts, and r²SCAN relaxed them. PBEsol and RPBE are single points on those structures, scaled to each one's own volume, and might themselves prefer others. All three share r²SCAN's corrections for a denser k-mesh and for elastic images. Against five measured pairs of substitutional metals in Cu and Ag, r²SCAN's mean error is 0.03 eV (29%), and it missed our mark on their differences, so close members may be out of order. It binds six measured pairs with interstitial guests in Nb and Ta 8 to 80% too weakly, which met our mark for two interstitials, and missed it for an interstitial with a substitutional guest. Compounds haven't been checked. In three tests in Al and Cu, a larger cell moved r²SCAN's values by 0.001 to 0.08 eV (2 to 60%)."], "members": [{"member": "C (off-centre in a vacancy of Ni)", "note": "r²SCAN's are 1.96 Å apart. Its own record lists doubts.", "r²SCAN": 0.895, "PBEsol": 0.852, "RPBE": 0.832}, {"member": "O (off-centre in a vacancy of Ni)", "note": "r²SCAN's are 1.97 Å apart. Its own record lists doubts.", "r²SCAN": 0.551, "PBEsol": 0.525, "RPBE": 0.492}, {"member": "Ti (in place of Al)", "note": "r²SCAN's are 4.04 Å apart. Its own record lists doubts.", "r²SCAN": 0.043, "PBEsol": 0.04, "RPBE": 0.037}], "agreement": {"margin": 0.02, "all methods": {"on_each_member's_sign": {"agree": 3, "disagree": 0}, "on_each_pair's_order": {"agree": 3, "disagree": 0}}, "PBEsol against r²SCAN": {"on_each_member's_sign": {"agree": 3, "disagree": 0}, "on_each_pair's_order": {"agree": 3, "disagree": 0}, "mean_difference": -0.024, "mean_absolute_difference_as_percent_of_the_mean_size": 4.8, "mean_absolute_difference_in_changes_between_members_as_percent_of_their_mean_size": 4.7}, "RPBE against r²SCAN": {"on_each_member's_sign": {"agree": 3, "disagree": 0}, "on_each_pair's_order": {"agree": 3, "disagree": 0}, "mean_difference": -0.0427, "mean_absolute_difference_as_percent_of_the_mean_size": 8.6, "mean_absolute_difference_in_changes_between_members_as_percent_of_their_mean_size": 6.7}}}, {"quantity": "the binding energy of the closest form calculated (r²SCAN's lowest of any within 0.15 Å of the least distance), positive where the two attract, in eV", "methods_and_checks": ["Plane-wave PAW DFT in VASP 6.6.1, at 0 K and with no zero-point energy, in one periodic supercell of the ideal crystal. The learned potential PET-MAD proposed starts, and r²SCAN relaxed them. PBEsol and RPBE are single points on those structures, scaled to each one's own volume, and might themselves prefer others. All three share r²SCAN's corrections for a denser k-mesh and for elastic images. Against five measured pairs of substitutional metals in Cu and Ag, r²SCAN's mean error is 0.03 eV (29%), and it missed our mark on their differences, so close members may be out of order. It binds six measured pairs with interstitial guests in Nb and Ta 8 to 80% too weakly, which met our mark for two interstitials, and missed it for an interstitial with a substitutional guest. Compounds haven't been checked. In three tests in Al and Cu, a larger cell moved r²SCAN's values by 0.001 to 0.08 eV (2 to 60%)."], "members": [{"member": "C (off-centre in a vacancy of Ni)", "note": "r²SCAN's are 1.96 Å apart. Its own record lists doubts.", "r²SCAN": 0.895, "PBEsol": 0.852, "RPBE": 0.832}, {"member": "O (off-centre in a vacancy of Ni)", "note": "r²SCAN's are 1.97 Å apart. Its own record lists doubts.", "r²SCAN": 0.551, "PBEsol": 0.525, "RPBE": 0.492}, {"member": "Ti (in place of Al)", "note": "r²SCAN's are 2.95 Å apart. Its own record lists doubts.", "r²SCAN": -0.201, "PBEsol": -0.183, "RPBE": -0.183}], "agreement": {"margin": 0.02, "all methods": {"on_each_member's_sign": {"agree": 3, "disagree": 0}, "on_each_pair's_order": {"agree": 3, "disagree": 0}}, "PBEsol against r²SCAN": {"on_each_member's_sign": {"agree": 3, "disagree": 0}, "on_each_pair's_order": {"agree": 3, "disagree": 0}, "mean_difference": -0.017, "mean_absolute_difference_as_percent_of_the_mean_size": 5.3, "mean_absolute_difference_in_changes_between_members_as_percent_of_their_mean_size": 5.6}, "RPBE against r²SCAN": {"on_each_member's_sign": {"agree": 3, "disagree": 0}, "on_each_pair's_order": {"agree": 3, "disagree": 0}, "mean_difference": -0.0347, "mean_absolute_difference_as_percent_of_the_mean_size": 8.5, "mean_absolute_difference_in_changes_between_members_as_percent_of_their_mean_size": 7.4}}}]}